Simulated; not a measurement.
{"formula": "Sc5Al4", "space_group": "P6_3/mcm", "property": "magnetic ground state among collinear orders", "method": {"name": "r²SCAN", "program": "dft", "known_error": "On metals with no moment on V to Ni or in an f shell in our tests, it told rightly whether a magnet has a net moment or is an antiferromagnet in 4 of 7, gave moments to 7 of 18 that have no magnetic order, and made weak magnets' moments several times too large. Its competing phases and elements may have used any of our builds. Put on one zero, their energies agreed within 0.13 meV per atom in nine of ten, but about one magnetic run in fifty ended in another state."}, "notes": ["The moments are spins alone, and a site's is that within a sphere whose radius is about 0.4 of its atom's shortest bond.", "A label such as Sc1 counts that element's sites, in the structure's order.", "The polarisation is averaged over about 0.1 eV."], "caution": "Some of these results are doubtful; see the notes after them.", "values": {"magnetic_order": "ferromagnetic", "kind_of_order_is_decided_in_this_method": false, "net_moment_μB_per_formula_unit": 0.65, "magnetisation_T": 0.041, "site_moments_μB": {"Sc1": 0.1, "Sc2": 0.06}, "spin_polarisation_at_fermi_level_percent": 8, "list_of_orders": [{"order": "parallel spins", "energy_meV_per_magnetic_atom": 0}, {"order": "no moments", "energy_meV_per_magnetic_atom": 0.1}]}, "structure": {"cell": {"a": 8.426, "c": 5.979}, "sites": [["Sc", "4d", "1/3", "2/3", 0], ["Sc", "6g", 0.2921, 0, 0.25], ["Al", "2b", 0, 0, 0], ["Al", "6g", 0.6336, 0, 0.25]], "relaxed_in": "r²SCAN", "starting_structure": "a calculated one from the Alexandria database"}, "ground_state": {"method": "r²SCAN", "program": "dft", "energy_above_hull_meV_per_atom": 50}, "notes_on_the_results": {"notes": ["By their coarse meshes of k-points, the list's energies can be several meV off.", "The magnetic order is undecided, since the lowest states are too close to rank with confidence. One of them has no moments, and the values are for another. DFT often gives a metal weak moments that the real one lacks, so this one's may not be real.", "No state is clearly lower than this one, of those found from seven collinear starts. The list's distances and energies, per Sc, are from rougher runs with fewer k-points, on the structure relaxed from parallel spins. With the full k-points, and relaxed only where that promised a gain, the best other state lies 0.3 meV per Sc higher. One rougher run, whose opposed spins are slight within the atomic spheres, ended 0.1 meV per Sc above parallel spins, and isn't counted among the other states."]}}